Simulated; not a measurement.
{"formula": "CsGa(SeO4)2", "space_group": "C2/m", "property": "band gap", "method": {"name": "HSE06, without phonons or spin–orbit coupling, but for the values that name the coupling", "program": "dft", "known_error": "In our tests on crystals other than halides to which it gave 4 to 6 eV, HSE06 missed 14 measured band gaps by 0.4 eV on average, nearly always too narrow, and 28 edges of absorption by as much, either way."}, "notes": ["Coordinates of k are in the reciprocal axes of the conventional cell."], "values": {"band_gap_eV": 5.08, "gap_type": "indirect", "valence_top_at": "zone-boundary point k = (1, 0, 0)", "conduction_bottom_at": "Γ", "least_direct_gap_eV": 5.17, "least_direct_gap_at": "Γ", "band_gap_with_spin_orbit_eV": 5.08}, "structure": {"cell": {"a": 8.317, "b": 5.388, "c": 8.792, "beta": 96.78}, "sites": [["Cs", "2a", 0, 0, 0], ["Ga", "2c", 0, 0, 0.5], ["Se", "4i", 0.3781, 0, 0.6773], ["O", "4i", 0.2352, 0, 0.5307], ["O", "4i", 0.3187, 0, 0.8457], ["O", "8j", -0.0049, 0.2527, 0.6631]], "relaxed_in": "r²SCAN", "starting_structure": "a calculated one from the Open Quantum Materials Database"}, "ground_state": {"method": "r²SCAN", "program": "dft", "energy_above_hull_meV_per_atom": 0, "band_gap_eV": 3.79, "magnetic_order": "none"}, "notes_on_the_results": {"notes": ["Spin–orbit coupling doesn't change the gap in r²SCAN on this structure, and so is taken not to change HSE06's."]}, "run_times": {"this_property": ["HSE06 single point with band energies (12 atoms, 30 k-points, bands at 4 k-points): 7 s on 16 vCPUs (AMD EPYC).", "r²SCAN+SOC single point with band energies (12 atoms, 50 k-points, with a search for the band edges over many further k-points): 5 s on 16 vCPUs (AMD EPYC).", "Together these used 3.2 vCPU-minutes.", "Of these, the runs added for a study of the band edges with spin–orbit coupling (methods run: r²SCAN+SOC) used 80 vCPU-seconds.", "A calculation may also rest on runs that weren't added for it."]}}